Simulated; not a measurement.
{"formula": "PbCl2", "space_group": "Pnma", "property": "Seebeck coefficient against doping and temperature", "of": {"carriers": "electrons"}, "method": {"name": "Boltzmann equation at a constant relaxation time, on r²SCAN's bands with spin–orbit coupling and without rVV10", "program": "The DFT code and BoltzTraP2 26.3.1", "known_error": "In our only tests with gaps over 1 eV in r²SCAN, on three oxides and TiCoSb, whose gaps reach 2.2 eV, it fell short of all 14 measured coefficients, typically by a third. Our checks add no k-points between the lines that a note describes, so a value can occasionally be off by several times what they show, above all where many bands cross near an edge, as in a supercell."}, "notes": ["Each mass is that of one parabolic band with as many electrons and the same conductivity or Seebeck coefficient.", "The values without an axis are for grains of all orientations side by side.", "While one sign of carrier conducts, the coefficient depends on how the relaxation time changes with energy, and not on its length. The second set of values has scattering in proportion to the density of states, which in doped crystals missed measurements by more, nearly always falling short, and sometimes had the wrong sign.", "Doping only moves the Fermi level in the static crystal's bands, which is crude at 10²¹ per cm³. Phonon drag and polarons are left out, and whether the crystal can be so doped or so heated isn't calculated.", "The remaining notes are on the crystal's structure and ground state.", "Without spin–orbit coupling, the gap in r²SCAN+rVV10 of a halide of Tl or Pb is typically about 10% too narrow.", "With spin–orbit coupling a gap in r²SCAN+rVV10 is usually too narrow, so it needn't be nearer the real one than the gap without."], "caution": "Some of these results are doubtful; see the notes after them.", "values": {"net_doping_per_cm3": [1e+18, 1e+19, 1e+20, 1e+21], "seebeck_coefficient_microvolt_per_K": {"300 K": [-679, -481, -287, -119], "600 K": [-765, -566, -369, -178], "900 K": [-805, -606, -408, -212]}, "seebeck_coefficient_with_scattering_by_density_of_states_microvolt_per_K": {"300 K": [-616, -418, -229, -101], "600 K": [-731, -533, -337, -161], "900 K": [-781, -583, -385, -194]}, "seebeck_coefficient_by_axis_microvolt_per_K": {"a": {"300 K": [-652, -454, -264, -124], "600 K": [-768, -569, -373, -191], "900 K": [-823, -625, -427, -236]}, "b": {"300 K": [-676, -478, -283, -106], "600 K": [-754, -556, -358, -167], "900 K": [-795, -597, -399, -204]}, "c": {"300 K": [-714, -516, -320, -145], "600 K": [-787, -589, -390, -192], "900 K": [-811, -612, -414, -212]}}, "conductivity_over_relaxation_time_1e18_per_ohm_m_s": {"300 K": [0.0089, 0.088, 0.87, 7.8], "600 K": [0.0079, 0.079, 0.79, 7.6], "900 K": [0.0075, 0.075, 0.75, 7.3]}, "conductivity_over_relaxation_time_by_axis_1e18_per_ohm_m_s": {"a": {"300 K": [0.0051, 0.051, 0.48, 3.7], "600 K": [0.0042, 0.042, 0.41, 4.0], "900 K": [0.0042, 0.042, 0.42, 4.2]}, "b": {"300 K": [0.016, 0.16, 1.6, 14], "600 K": [0.014, 0.14, 1.4, 13], "900 K": [0.012, 0.12, 1.2, 12]}, "c": {"300 K": [0.0052, 0.052, 0.53, 5.7], "600 K": [0.0059, 0.059, 0.6, 6.3], "900 K": [0.006, 0.06, 0.6, 6.1]}}, "fermi_level_above_the_conduction_band_bottom_eV": {"300 K": [-0.14, -0.08, -0.02, 0.07], "600 K": [-0.33, -0.21, -0.09, 0.05], "900 K": [-0.55, -0.37, -0.19, 0.01]}, "conductivity_mass_in_electron_masses": {"300 K": [3.2, 3.2, 3.2, 3.6], "600 K": [3.6, 3.6, 3.6, 3.7], "900 K": [3.7, 3.8, 3.8, 3.8]}, "seebeck_mass_in_electron_masses": {"300 K": [4.2, 4.2, 4.3, 4.5], "600 K": [4.1, 4.1, 4.1, 4.0], "900 K": [3.7, 3.7, 3.7, 3.6]}, "highest_power_factor_over_relaxation_time_1e10_W_per_m_K2_s": {"300 K": 11, "600 K": 24, "900 K": 33}, "doping_at_that_power_factor_per_cm3": {"300 K": 7e+20, "600 K": 1e+21, "900 K": 1e+21}, "seebeck_coefficient_at_that_power_factor_microvolt_per_K": {"300 K": -141, "600 K": -178, "900 K": -212}, "gap_of_these_bands_eV": 3.58}, "structure": {"cell": {"a": 7.564, "b": 4.52, "c": 9.05}, "sites": [["Pb", "4c", 0.2382, 0.25, 0.0966], ["Cl", "4c", 0.0207, 0.25, 0.8382], ["Cl", "4c", 0.1422, 0.25, 0.4247]], "relaxed_in": "r²SCAN+rVV10", "starting_structure": "a measured one from the Crystallography Open Database"}, "ground_state": {"method": "r²SCAN+rVV10", "program": "dft", "energy_above_hull_meV_per_atom": 0, "magnetic_order": "none"}, "notes_on_the_results": {"notes": ["The bands have a gap of 3.58 eV, against a gap of 4.30 eV without spin–orbit coupling.", "Within 0.3 eV of their bottom, the conduction bands have minima at Γ (one valley), at the zone-boundary point k = (0.5, 0, 0) (one valley, 0.09 eV higher) and at the zone-boundary point k = (0.5, 0, 0.5) (one valley, shared by 2 bands, 0.26 eV higher). Here k is in the reciprocal axes of the conventional cell. Valleys with a barrier of under 15 meV between them count as one. Where two bands cross, the interpolation can make the crossing look like a valley.", "The sums count the calculated bands' states within 1.2 eV of the band edges, with BoltzTraP2's limit on the Fermi function's argument (fd._FD_XMAX) set to 60. For the second set, our script finds the mean squared velocity at each energy in bins of 0.005 meV, on up to eight randomly shifted k-meshes.", "BoltzTraP2 interpolated the bands from 900 k-points that symmetry leaves distinct, and misses further points near the edges by about 1 meV. The crystal's lattice planes lie up to 9.1 Å apart, so each k-point near a band edge was put on a line of 16 across the zone, at right angles to those planes. As a check, the sums were repeated with lines of half as many, and with a Fourier series that is smoother from one line to the next, each time with other random shifts. That changes the given tables of Seebeck coefficients and conductivities by 3% or less, with a coefficient's size taken as at least 86 μV/K and at most 500.", "The highest power factor is sought among the dopings of 10¹⁷ to 10²¹ per cm³ that give the coefficient the carriers' own sign, and leave the Fermi level within 0.5 eV of the gap. At 600 and 900 K it is still rising at one of those limits."]}, "run_times": {"this_property": ["r²SCAN single point, 2 runs (12 atoms): 5 s (45 k-points) and 9 s (120 k-points) on 4 vCPUs (AMD EPYC).", "r²SCAN single point with band energies, 3 runs (12 atoms, 45 k-points): from 5 s (bands at 59 k-points) to 7 s (bands at 69 k-points) on 16 vCPUs (AMD EPYC), summing to 18 s.", "r²SCAN single point with band energies (12 atoms, 45 k-points, bands at 10 k-points): 6 s on 4 vCPUs (AMD EPYC).", "r²SCAN+SOC single point with band energies, 3 runs (12 atoms, 45 k-points): from 11 s (bands at 36 k-points) to 43 s (bands at 154 k-points) on 16 vCPUs (AMD EPYC), summing to 71 s.", "r²SCAN+SOC single point with band energies, 3 runs (12 atoms, 45 k-points): from 1.8 min (bands at 237 k-points) to 2.0 min (bands at 238 k-points) on 16 vCPUs (Intel Xeon), summing to 5.8 min.", "BoltzTraP2, band interpolation and Boltzmann transport, 3 runs (12 atoms, 17 bands): from 19 s (482 irreducible k-points) to 28 s (900 irreducible k-points) on 4 vCPUs, summing to 68 s.", "BoltzTraP2, band interpolation and search for valleys (12 atoms, 17 bands, 193 irreducible k-points): 3 s on 4 vCPUs (AMD EPYC).", "Together these used 2.0 vCPU-hours."]}}